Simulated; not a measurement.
{"formula": "Ba6BiI5", "space_group": "C2/m", "property": "relaxed structure and formation energy", "method": {"name": "r²SCAN+rVV10", "program": "our DFT code"}, "notes": ["The values with spin–orbit coupling rest on a further run, with no atom moved. All the others leave it out. In our tests on six compounds, our DFT code and VASP differed by 0.01 eV per atom on average in the coupling's effect on the formation energy.", "The hull is built from a list of measured and predicted phases of these elements, in the same method. Most of those were relaxed by a learned potential and then loosely by DFT, which in a few left the potential's cell as it was.", "Without spin–orbit coupling, which lowers free atoms of Tl, Pb, Bi and Po, the cohesive energy is too high.", "The states at the Fermi level are averaged over about 0.1 eV.", "A label such as Ba1 counts that element's sites, in the structure's order.", "The formation energy is relative to bcc Ba, rhombohedral Bi and solid I₂.", "Our list of phases has no other structure of this formula, so none was compared."], "values": {"formation_energy_eV_per_atom": -1.587, "energy_above_hull_meV_per_atom": 1, "cohesive_energy_eV_per_atom": 3.52, "band_gap_eV": 0.0, "states_at_fermi_level_per_eV_per_atom": 0.54, "unenhanced_sommerfeld_coefficient_mJ_per_K2_per_mol_of_atoms": 1.27, "density_g_per_cm3": 5.43, "volume_Å3_per_atom": 42.46, "magnetic_order": "none", "formation_energy_with_spin_orbit_eV_per_atom": -1.573, "band_gap_with_spin_orbit_eV": 0.0, "states_at_fermi_level_with_spin_orbit_per_eV_per_atom": 0.54, "dimensions_of_bonding": 3, "is_polar": false, "nearest_neighbours_Å": {"Ba–Bi": 3.41, "Ba–I": 3.49}, "neighbours": {"Ba1": "1 Bi at 3.43 Å and 5 I (4 at 3.50 and 1 at 3.55 Å)", "Ba2": "1 Bi at 3.41 Å and 5 I (4 at 3.49 and 1 at 3.54 Å)", "Bi": "6 Ba (4 at 3.41 and 2 at 3.43 Å) [octahedron]", "I1": "6 Ba (4 at 3.49 and 2 at 3.55 Å)", "I2": "6 Ba (4 at 3.49 and 2 at 3.50 Å)", "I3": "6 Ba (2 at 3.49, 2 at 3.50 and 2 at 3.54 Å)"}, "lowest_mixture_of_other_formulas": [{"formula": "Ba3BiI2", "space_group": "Immm", "share_of_atoms": 0.5, "formation_energy_eV_per_atom": -1.604, "structure_is_from": "OQMD"}, {"formula": "BaI2", "space_group": "Pnma", "share_of_atoms": 0.375, "formation_energy_eV_per_atom": -2.096, "structure_is_from": "the Materials Project"}, {"formula": "Ba", "share_of_atoms": 0.125}], "energy_above_that_mixture_meV_per_atom": 1}, "structure": {"cell": {"a": 8.55, "b": 14.795, "c": 8.543, "beta": 109.43}, "sites": [["Ba", "4i", 0.2441, 0, 0.7529], ["Ba", "8j", 0.2446, 0.1632, 0.2442], ["Bi", "2a", 0, 0, 0], ["I", "2d", 0, 0.5, 0.5], ["I", "4g", 0, 0.3336, 0], ["I", "4h", 0, 0.1688, 0.5]], "relaxed_in": "r²SCAN+rVV10", "before_relaxation": {"source": "a calculated one from the Alexandria database", "space_group": "C2/m", "cell": {"a": 8.664, "b": 15.001, "c": 8.735, "beta": 109.21}, "sites": [["Ba", "4i", 0.2437, 0, 0.7563], ["Ba", "8j", 0.2427, 0.1626, 0.2408], ["Bi", "2a", 0, 0, 0], ["I", "2d", 0, 0.5, 0.5], ["I", "4g", 0, 0.3336, 0], ["I", "4h", 0, 0.1683, 0.5]]}}, "notes_on_the_results": {"notes": ["DFT reaches this structure both by itself and after a learned potential has taken the relaxation's first steps. No distortion of lower symmetry was looked for, except any that an order of spins or orbitals brings, so the crystal may be unstable against one.", "Through its 5 I, each Ba shares edges with 8 Ba, and corners with 9 Ba (Ba–I–Ba 87 to 180°). That count leaves out Bi.", "No lower state came from starting with parallel or opposed spins."], "on_the_method": {"known_error": "On compounds with a large volume per atom in our tests, it missed measured formation enthalpies by 0.06 eV per atom and volumes by 1.7% on average. Its competing phases and elements may have used any of our builds. Put on one zero, their energies agreed within 0.13 meV per atom in nine of ten, but about one magnetic run in fifty ended in another state."}}, "run_times": {"relaxation_and_ground_state": ["The learned potential PET-MAD, first guess at the structure, which DFT may not use (12 atoms): 15 s on 4 vCPUs (AMD EPYC).", "Our DFT code, r²SCAN+rVV10 single point, 10 runs: from 8 s to 32 s (both of those: 12 atoms, 4×4×4 k-mesh, spin-polarised, light settings) on 16 vCPUs, summing to 3.1 min.", "Our DFT code, r²SCAN+rVV10 relaxation, 4 runs (12 atoms): from 12 s (30 k-points, 4 steps) to 47 s (84 k-points, 8 steps) on 16 vCPUs, summing to 1.8 min.", "Our DFT code, r²SCAN+rVV10 single point with band energies (12 atoms, 96 k-points, bands at 160 k-points): 47 s on 16 vCPUs (Intel Xeon).", "Our DFT code, r²SCAN+rVV10 single point with density of states (12 atoms, 36 k-points, 288-point k-mesh for the density of states): 12 s on 16 vCPUs (Intel Xeon).", "Our DFT code, r²SCAN+rVV10+SOC single point with density of states (12 atoms, 36 k-points, 288-point k-mesh for the density of states): 98 s on 16 vCPUs (Intel Xeon).", "Together these used 2.0 vCPU-hours."]}}